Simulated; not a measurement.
{"formula": "MnCu4Au", "space_group": "Cmmm", "property": "relaxed structure and formation energy", "method": {"name": "r²SCAN", "program": "our DFT code", "known_error": "On magnetic metals in our tests, it missed measured formation enthalpies by 0.08 eV per atom and volumes by 2% on average. Its competing phases and elements may have used any of our builds. Put on one zero, their energies agreed within 0.13 meV per atom in nine of ten, but about one magnetic run in fifty ended in another state."}, "notes": ["A learned potential took the relaxation's first steps, and DFT finished it. No distortion of lower symmetry was looked for, except any that an order of spins or orbitals brings, so the crystal may be unstable against one.", "The values with spin–orbit coupling rest on a further run, with no atom moved and the spins started along c. All the others leave it out. In our tests on six compounds, our DFT code and VASP differed by 0.01 eV per atom on average in the coupling's effect on the formation energy.", "The hull is built from a list of measured and predicted phases of these elements, in the same method. Most of those were relaxed by a learned potential and then loosely by DFT, which in a few left the potential's cell as it was.", "In our tests the cohesive energies of 22 transition metals missed by 0.4 eV per atom on average, and a compound carries its elements' errors in proportion.", "The states at the Fermi level are averaged over about 0.1 eV.", "A label such as Cu1 counts that element's sites, in the structure's order.", "The formation energy is relative to antiferromagnetic δ-Mn (lower in r²SCAN than its usual form), fcc Cu and fcc Au.", "Our list of phases has no other structure of this formula, so none was compared.", "r²SCAN can give a metal moments that are too large, or that the real one lacks, and can choose the wrong order."], "values": {"formation_energy_eV_per_atom": -0.067, "energy_above_hull_meV_per_atom": 48, "cohesive_energy_eV_per_atom": 3.77, "band_gap_eV": 0.0, "states_at_fermi_level_per_eV_per_atom": 0.34, "unenhanced_sommerfeld_coefficient_mJ_per_K2_per_mol_of_atoms": 0.81, "density_g_per_cm3": 10.69, "volume_Å3_per_atom": 13.1, "magnetic_order": "antiferromagnetic", "kind_of_order_is_decided_in_this_method": true, "net_moment_μB_per_formula_unit": 0.0, "formation_energy_with_spin_orbit_eV_per_atom": -0.078, "band_gap_with_spin_orbit_eV": 0.0, "states_at_fermi_level_with_spin_orbit_per_eV_per_atom": 0.34, "dimensions_of_bonding": 3, "is_polar": false, "nearest_neighbours_Å": {"Cu–Cu": 2.5, "Mn–Au": 2.68}, "neighbours": {"Mn": "4 Au at 2.68 Å and 8 Cu (4 at 2.69 and 4 at 2.70 Å) [cuboctahedron]", "Cu1": "8 Cu (2 at 2.51, 2 at 2.52 and 4 at 2.68 Å), 2 Mn at 2.69 Å and 2 Au at 2.70 Å [cuboctahedron]", "Cu2": "8 Cu (2 at 2.50, 2 at 2.52 and 4 at 2.68 Å), 2 Au at 2.69 Å and 2 Mn at 2.70 Å [cuboctahedron]", "Au": "4 Mn at 2.68 Å and 8 Cu (4 at 2.69 and 4 at 2.70 Å) [cuboctahedron]"}, "shortest_distances_of_other_pairs_Å": {"Mn–Mn": 3.77, "Au–Au": 3.77}, "lowest_mixture_of_other_formulas": [{"formula": "Cu", "share_of_atoms": 0.667}, {"formula": "MnAu", "space_group": "P4/mmm", "share_of_atoms": 0.333, "formation_energy_eV_per_atom": -0.345, "structure_is_from": "the Materials Project"}], "energy_above_that_mixture_meV_per_atom": 48}, "structure": {"cell": {"a": 3.77, "b": 10.951, "c": 3.806}, "sites": [["Mn", "2a", 0, 0, 0], ["Cu", "4i", 0, 0.3253, 0], ["Cu", "4j", 0, 0.175, 0.5], ["Au", "2c", 0.5, 0, 0.5]], "relaxed_in": "r²SCAN", "before_relaxation": {"source": "a calculated one from the Alexandria database", "space_group": "Cmmm", "cell": {"a": 3.836, "b": 11.058, "c": 3.813}, "sites": [["Mn", "2a", 0, 0, 0], ["Cu", "4i", 0, 0.3268, 0], ["Cu", "4j", 0, 0.1735, 0.5], ["Au", "2c", 0.5, 0, 0.5]]}}, "run_times": {"relaxation_and_ground_state": ["The learned potential PET-OMat, first guess at the structure, which DFT may not use (6 atoms): 9 s on 4 vCPUs (AMD EPYC).", "Our DFT code, r²SCAN single point, 3 runs (6 atoms, spin-polarised): from 10 s (120 k-points) to 33 s (1,200 k-points) on 4 vCPUs (AMD EPYC), summing to 57 s.", "Our DFT code, r²SCAN single point, 6 runs (12 atoms, spin-polarised): from 11 s (288 k-points, light settings) to 21 s (640 k-points) on 16 vCPUs (AMD EPYC), summing to 81 s.", "Our DFT code, r²SCAN relaxation, 4 runs (spin-polarised): from 11 s (6 atoms, 480 k-points, 6 steps) to 34 s (12 atoms, 640 k-points, 4 steps) on 16 vCPUs (AMD EPYC), summing to 81 s.", "Our DFT code, r²SCAN single point with band energies (12 atoms, 640 k-points, bands at 233 k-points, spin-polarised): 38 s on 16 vCPUs (AMD EPYC).", "Our DFT code, r²SCAN single point with density of states (12 atoms, 135 k-points, 1,080-point k-mesh for the density of states, spin-polarised): 26 s on 16 vCPUs (AMD EPYC).", "Our DFT code, r²SCAN+SOC single point with density of states (12 atoms, 135 k-points, 1,080-point k-mesh for the density of states): 64 s on 16 vCPUs (AMD EPYC).", "Together these used 82 vCPU-minutes."]}}